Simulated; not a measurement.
{"formula": "KCa2(HPO4)(H2PO4)3·2H2O", "space_group": "P1", "property": "Pockels effect", "method": {"name": "r²SCAN perturbation theory for χ⁽²⁾, the Raman tensors, the Born charges and the vibrations at Γ, in a clamped cell at 0 K and at low optical frequency", "program": "The DFT code, with our own scripts for combining those by Veithen, Gonze and Ghosez's formula", "known_error": "The error of these figures isn't known, since our tests against measurement counted no such run."}, "notes": ["The groups that contain hydrogen are held in one orientation here. In a real crystal such groups often turn or are disordered, which can average their share of the effect away.", "The remaining notes are on the crystal's structure and ground state.", "The gap in r²SCAN is typically 20 to 30% too narrow, by our tests."], "caution": "Some of these results are doubtful; see the notes after them.", "structure": {"cell": {"a": 5.65, "b": 6.231, "c": 12.24, "alpha": 76.39, "beta": 84.56, "gamma": 65.21}, "sites": [["K", "1a", -0.0097, -0.0017, 0.0141], ["Ca", "1a", 0.5106, 0.6839, 0.5696], ["Ca", "1a", 0.513, 0.2771, 0.3705], ["H", "1a", 0.1303, 0.056, 0.2669], ["H", "1a", 0.1415, 0.3958, 0.6577], ["H", "1a", 0.2859, 0.3084, 0.1684], ["H", "1a", 0.4679, 0.0413, 0.1713], ["H", "1a", 0.4682, 0.0083, 0.9491], ["H", "1a", 0.486, 0.4714, 0.9648], ["H", "1a", 0.5412, 0.9192, 0.7639], ["H", "1a", 0.7862, 0.6779, 0.7738], ["H", "1a", 0.8747, 0.5687, 0.2787], ["H", "1a", 0.8881, 0.9171, 0.6717], ["H", "1a", 0.9564, 0.4946, 0.9875], ["P", "1a", 0.0083, 0.7701, 0.3708], ["P", "1a", 0.0139, 0.193, 0.5655], ["P", "1a", 0.3326, 0.3723, 0.8333], ["P", "1a", 0.6259, 0.6149, 0.1093], ["O", "1a", 0.0413, 0.5788, 0.2993], ["O", "1a", 0.048, 0.947, 0.6502], ["O", "1a", 0.0637, 0.5307, 0.8686], ["O", "1a", 0.2577, 0.6623, 0.4367], ["O", "1a", 0.2694, 0.1251, 0.5041], ["O", "1a", 0.3664, 0.1529, 0.2208], ["O", "1a", 0.3766, 0.4147, 0.7077], ["O", "1a", 0.3779, 0.0937, 0.8724], ["O", "1a", 0.4149, 0.5672, 0.0634], ["O", "1a", 0.5509, 0.3911, 0.8949], ["O", "1a", 0.5851, 0.8811, 0.0653], ["O", "1a", 0.6404, 0.5484, 0.237], ["O", "1a", 0.6618, 0.8097, 0.7185], ["O", "1a", 0.7534, 0.8393, 0.4327], ["O", "1a", 0.763, 0.3026, 0.5005], ["O", "1a", 0.9035, 0.4464, 0.0681], ["O", "1a", 0.9764, 0.0145, 0.2832], ["O", "1a", 0.9777, 0.3863, 0.6364]], "relaxed_in": "r²SCAN", "starting_structure": "a calculated one from the Materials Project"}, "values": {"largest_r_pm_per_V": null, "largest_n3r_pm_per_V": null, "largest_n3r_over_the_permittivity_along_the_field_pm_per_V": null}, "ground_state": {"method": "r²SCAN", "program": "dft", "energy_above_hull_meV_per_atom": 1, "magnetic_order": "none"}, "notes_on_the_results": {"notes": ["This run failed a check, so its figures are only in these notes, as calculated, and aren't given as values. The polar vibrations' springs are so weak, above all that of the one at 49 cm⁻¹, that an error of 0.06 eV/Å² in the force constants could change the result by more than a quarter. That vibration's kinetic energy is 58% O, 22% K and 12% P. Most of the result comes from the ions, and a proton lies in a short hydrogen bond. Harmonic vibrations describe such a bond poorly, since they leave out the proton's zero-point motion and tunnelling.", "The electrons' response keeps r²SCAN's own gap, which is about 6.1 eV on its k-mesh, though a mesh can miss the band edges. The cell is clamped, as above its acoustic resonances, so the part that a piezoelectric strain adds is left out.", "r in pm/V, with its electrons' and its ions' parts in brackets, and x along a and y in the plane of a and b: r₆₁ = −1.09 (+0.02, −1.11), r₅₁ = +1.01 (+0.03, +0.98), r₃₃ = −0.83 (−0.13, −0.70), r₃₁ = −0.81 (−0.14, −0.67), r₂₁ = −0.77 (−0.06, −0.71), r₄₁ = +0.72 (+0.03, +0.69), and the other independent entries are smaller.", "The largest coefficient for any polarisation of the light and direction of the field is 2.30 pm/V, for light polarised at θ = 50° from z and φ = −126° from x, and a field at θ = 89° from z and φ = 171° from x. The clamped permittivity along that field is 7.43.", "Of that coefficient, taken as positive, the electrons give +0.11 pm/V and the ions +2.19. The ions' largest part comes from the vibration at 49 cm⁻¹ (+1.42 pm/V, with its kinetic energy 58% on O, 22% on K and 12% on P). With the force constants stiffer by an assumed error of 0.06 eV/Å², the largest r would be about 1.71 pm/V. With them as much softer, it could change far more.", "The electrons' refractive index n at low frequency is 1.533 for light polarised at θ = 65° from z and φ = −108° from x; 1.545 at θ = 45° from z and φ = 134° from x; 1.556 at θ = 55° from z and φ = 1° from x (x lies along a, and z is normal to a and b). A field E changes the refractive index n by −n³rE/2.", "The product n³r reaches 8.30 pm/V, for about the same light and field as r.", "The ratio of n³r to the clamped permittivity along the field reaches 1.15 pm/V, for light polarised at θ = 51° from z and φ = −129° from x, and a field at θ = 77° from z and φ = 165° from x. There n is 1.535, the clamped permittivity is 7.02, and r is 2.24 pm/V, of which the electrons give +0.10 pm/V and the ions +2.14. The ions' largest part comes from the vibration at 49 cm⁻¹ (+1.29 pm/V, with its kinetic energy 58% on O, 22% on K and 12% on P). With the force constants stiffer by an assumed error of 0.06 eV/Å², the r in the largest n³r over the permittivity would be about 1.67 pm/V. With them as much softer, it could change far more.", "A proton lies in a short hydrogen bond, which harmonic vibrations describe poorly, so the ions' part is rough."]}, "run_times": {"this_property": ["r²SCAN DFPT Raman tensors and χ⁽²⁾ with their ground state (36 atoms, 18 k-points, 32-point k-mesh for the density and further k-points of its own for the field's response): 90 s on 16 vCPUs (AMD EPYC).", "r²SCAN DFPT Γ-point phonons, permittivity and Born charges with their ground state (36 atoms, 30 k-points, further k-points of its own for the field's response): 2.4 min on 16 vCPUs (AMD EPYC).", "Together these used 63 vCPU-minutes."]}}